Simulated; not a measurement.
{"formula": "Y7FeI12", "space_group": "R-3", "property": "band gap", "method": {"name": "HSE06, without phonons or spin–orbit coupling, but for the values that name the coupling", "program": "dft", "known_error": "In our tests on 44 magnetic insulators of 3d metals, HSE06 missed the measured gap, mostly an edge of absorption, by 0.7 eV on average, and was usually too wide."}, "notes": ["The least direct gap is taken within one spin.", "HSE06's band edges were sought on its k-mesh, at points where the ground state's bands lie at or near their edges, and where its own levels pointed to a narrower gap. So a place that symmetry doesn't fix is usually taken from those bands, and is only rough.", "HSE06 can hold up moments and open a false gap in a compound that is really a metal, as many with one d electron or a mixed valence are.", "That is with the moments along c, and is only an estimate, since a magnet's band edges may be other states in the two methods.", "Coordinates of k are in the reciprocal axes of the conventional cell.", "The remaining notes are on the crystal's structure and ground state.", "r²SCAN+rVV10 can choose the wrong magnetic order, or give one to a crystal that really has none."], "caution": "Some of these results are doubtful; see the notes after them.", "values": {"band_gap_eV": 0.44, "gap_type": "between opposite spins", "valence_top_at": "near k = (0.29, 0.25, 0.01)", "conduction_bottom_at": "zone-boundary point k = (0.5, 0, 0.5)", "least_direct_gap_eV": 0.6, "least_direct_gap_at": "zone-boundary point k = (0.5, 0.5, 0)", "band_gap_with_spin_orbit_eV": 0.44, "sizes_of_the_largest_moments_within_atomic_spheres_μB": {"Fe": 1.64, "Y": 0.14}}, "structure": {"cell": {"a": 15.367, "c": 10.674}, "sites": [["Y", "3a", 0, 0, 0], ["Y", "18f", 0.0435, 0.1569, 0.363], ["Fe", "3b", 0, 0, 0.5], ["I", "18f", 0.0165, 0.5871, 0.161], ["I", "18f", 0.0509, 0.1814, 0.8384]], "relaxed_in": "r²SCAN+rVV10", "starting_structure": "a calculated one from the Materials Project"}, "ground_state": {"method": "r²SCAN+rVV10", "program": "dft", "energy_above_hull_meV_per_atom": 0, "band_gap_eV": 0.15, "band_gap_with_spin_orbit_eV": 0.15, "magnetic_order": "ferrimagnetic", "kind_of_order_is_decided_in_this_method": false}, "notes_on_the_results": {"notes": ["The valence top is in the minority spin, and the conduction bottom in the other.", "The moments change markedly in HSE06: one on Fe is 1.64 μB, against 0.76 μB in r²SCAN+rVV10.", "Spin–orbit coupling doesn't change the gap in r²SCAN+rVV10 on this structure, and so is taken not to change HSE06's.", "The coupling changes the ground state's gap by at most a third, and on average narrows its direct gaps by under a third of the least one, so the bands are taken not to be inverted by it.", "The remaining notes are on the crystal's structure and ground state.", "The magnetic order is undecided, since the lowest states are too close to rank with confidence.", "The gap depends on the order: in r²SCAN+rVV10 and on the same k-points, another state, with opposed spins and no net moment, has a gap that is 0.08 eV wider.", "A distortion to a lower symmetry strains the crystal by up to 0.4% and shifts atoms by up to 0.08 Å, which is averaged out in the structure that is given.", "The ground state's band edges weren't searched for again with spin–orbit coupling, so its gap with that may be too wide."]}, "run_times": {"this_property": ["HSE06 single point with band energies, 2 runs (20 atoms, 12 k-points, spin-polarised): 89 s (bands at 7 k-points) and 2.1 min (bands at 10 k-points) on 32 vCPUs (AMD EPYC).", "PBEsol+U single point, 6 runs (20 atoms, 8 k-points, spin-polarised): 33 to 55 s each on 4 vCPUs (AMD EPYC), summing to 4.4 min.", "PBEsol+U search for the lowest filling of the orbitals (20 atoms, 8 k-points, spin-polarised, light settings): 4.9 min on 4 vCPUs (AMD EPYC).", "HSE06 single point (20 atoms, 12 k-points, spin-polarised): 56 s on 32 vCPUs (AMD EPYC).", "Together these used 3.0 vCPU-hours."]}}